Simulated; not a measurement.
{"step": "cyclo[CH2CH2CH2CH2CH2]* → cyclo[CH2CH2CH2CH2CH]* + H*", "face": "Ir(211)", "about": "Part of a network of reactions for the thermal atomic layer deposition of Ir on itself. The slab was cut from the crystal at rev-vdW-DF2's lattice (a = 3.859 Å), and is 8.5 Å thick, with its lowest 50% of atoms held. It has (111) terraces three atoms wide, between (100) steps. In rev-vdW-DF2's tests of this slab with Cl, CO and an adatom, a finer k-mesh than the energies' moved an energy of adsorption by up to 0.008 eV (0.4%), a wider cell (where the site was the same) by 0.009 eV (0.5%), and more held layers by 0.02 eV (1.2%), where the percentages are of those energies' mean size.", "method": "Plane-wave PAW DFT in our DFT code. rev-vdW-DF2 made the structures and vibrations, from starts that learned potentials proposed, and r²SCAN+rVV10, optB88-vdW and RPBE are single points on those structures. optB88-vdW is close kin to rev-vdW-DF2, so their agreement shows little, and RPBE has no dispersion, so it binds large fragments too weakly. A star marks what is adsorbed. Each fragment is alone in its cell on a clean face, where a film that grows is crowded and rough. Energies are electronic, with no zero-point energy unless they say so. The slab is Ir72, with its lowest 36 atoms held, in a cell of 1.09 nm² by 27.5 Å, with a dipole correction. Its k-mesh is 2×2 shifted for structures and 3×3 shifted for energies, which are extrapolated from a Gaussian smearing of 0.2 eV. Each energy had a search for lower electronic states. rev-vdW-DF2's also tested for a magnet, and the other methods have spin only where it found one. Wavenumbers are with the slab held still, so by the reduced mass the stretch of a bond to one of its atoms is too low, by up to about half where that atom is much the lighter. Reactants and products are each at their lowest found, and apart, from runs that aren't among those timed here. Free molecules and solids were relaxed in rev-vdW-DF2 too, in cells and meshes of their own, and each method has one cutoff for them and the slab. Atoms count as bonded within 1.22 times the sum of their covalent radii plus 0.1 Å, and hollows of different stacking aren't told apart.", "search": "The learned potential PET-MAD began 18 scans and 40 guesses with the bonds half made, and refined the lowest, which it also tried at 24 other places. Another learned potential climbed from 32 copies of the lowest tops. DFT tried 4 of the lowest paths, and a lower one may exist. Moves between sites and conformers are taken to be faster than the step. One calculator jumped between all these structures, which is the likely cause of any warning on its trajectory's energy.", "known_errors": ["Against 15 barriers of small molecules on Ru, Rh, Ir and NiAl, derived from measurements (three are those of functionals that match molecular beams, one of them RPBE), the mean absolute error was 0.41 eV (46% of the mean size) in rev-vdW-DF2, 0.50 (55%) in r²SCAN+rVV10, 0.35 (39%) in optB88-vdW and 0.16 (18%) in RPBE. On average rev-vdW-DF2 put the 7 from the gas 0.56 eV (77%) too low, the 5 splittings on the surface 0.29 eV (31%) too low and the 3 recombinations 0.28 eV (22%) too high. In rev-vdW-DF2, 29 differences between them of over 0.2 eV (0.87 on average) were 58% off, and 86% had the right sign. So rev-vdW-DF2 missed our pass mark (0.2 eV and 25%, with differences under 50% off and 85% right in sign). RPBE met it. Trends between faces are barely tested. No measured case had a halogen, a precursor or a large ligand, or was on Mo or a silicide.", "A random 162 steps were searched again on PET-MAD alone, about three times as hard and from another seed. In rev-vdW-DF2 its top was over 0.1 eV lower (about 14% of a typical barrier) in 24, and that much higher in 11. Only 10 of the lower ones were converged saddles that lead to the products, and those were at most 0.5 eV lower.", "As a test of the program alone, VASP made r²SCAN+rVV10 single points on the same structures for 1099 steps of smaller fragments without spin. Its barriers differed from our DFT code's by a mean 0.004 eV (0.6% of their mean size), and by at most 0.03."], "outcome": "The top is a saddle that was converged on DFT's forces, with a negative curvature along its mode. DFT relaxations from its two sides gave the structures before and after it. Those could stop at 0.05 eV/Å, so either may be a shelf and no true minimum.", "top_above_the_reactants_eV": {"rev-vdW-DF2": 0.31, "r²SCAN+rVV10": 0.18, "optB88-vdW": 0.48, "RPBE": 0.67, "range": "0.49 eV, 120% of their mean size (0.30 eV without RPBE)"}, "top_above_the_free_molecule_eV": {"rev-vdW-DF2": -0.43, "r²SCAN+rVV10": -0.75, "optB88-vdW": -0.33, "RPBE": 0.81, "range": "1.56 eV, 269% of their mean size (0.42 eV without RPBE)", "signs": "differ, but only by RPBE's"}, "reaction_energy_eV": {"rev-vdW-DF2": -0.75, "r²SCAN+rVV10": -1.02, "optB88-vdW": -0.53, "RPBE": -0.36, "range": "0.66 eV, 99% of their mean size (0.49 eV without RPBE)", "signs": "agree"}, "rates": {"about": "By transition-state theory, at kT/h over the highest in free energy of the top and the two sides, with no tunnelling, diffusion or count of equivalent paths. Where two fragments meet, a constant is per site, and is to be multiplied by both coverages. The adsorbate's atoms vibrate harmonically on a rigid slab, with imaginary modes and those under 50 cm⁻¹ raised to that, which understates the entropy of what is loosely bound.", "°C": [200, 300, 400], "forward": {"rev-vdW-DF2_zero_point_change_to_the_top_eV": -0.12, "rev-vdW-DF2_prefactor_over_the_top_at_300_°C_per_s": "4.6e+11", "log10_rate_constant_per_s": {"rev-vdW-DF2": [9.6, 10.0, 10.2], "r²SCAN+rVV10": [11.0, 11.2, 11.3], "optB88-vdW": [7.9, 8.5, 9.0], "RPBE": [5.9, 6.9, 7.6], "range": [5.1, 4.3, 3.7], "range_without_RPBE": [3.1, 2.7, 2.3]}}, "backward": {"rev-vdW-DF2_zero_point_change_to_the_top_eV": 0.04, "rev-vdW-DF2_prefactor_over_the_top_at_300_°C_per_s": "1.0e+13", "log10_rate_constant_per_s": {"rev-vdW-DF2": [1.3, 3.3, 4.8], "r²SCAN+rVV10": [-0.2, 2.1, 3.8], "optB88-vdW": [1.8, 3.8, 5.2], "RPBE": [1.7, 3.7, 5.1], "range": [2.0, 1.7, 1.4], "range_without_RPBE": [2.0, 1.7, 1.4]}}, "from_the_gas": {"about": "Of an ideal gas that is trapped at every collision, and then either leaves or takes this step, on 15 sites a nm².", "collisions_per_site_and_s_at_10_Pa": [9600.0, 8800.0, 8100.0], "log10_chance_per_collision": {"rev-vdW-DF2": [0.0, -0.1, -0.3], "r²SCAN+rVV10": [0.0, 0.0, 0.0], "optB88-vdW": [-0.1, -0.5, -0.9], "RPBE": [-11.6, -10.3, -9.4], "range": [11.6, 10.3, 9.4], "range_without_RPBE": [0.1, 0.5, 0.9]}}}, "in_rev-vdW-DF2": {"apart": {"cyclo[CH2CH2CH2CH2CH2]*": "no bond to the slab", "cyclo[CH2CH2CH2CH2CH]*": "C to 2 Ir; H to 1 Ir (×2); C to 1 Ir", "H*": "H to 2 Ir"}, "along_the_path": {"before": {"eV_against_the_top_on_the_structures_mesh": -0.35, "parting_C4–H5_Å": 1.1, "bonded": "no bond to the slab"}, "top": {"eV_against_the_top_on_the_structures_mesh": 0.0, "parting_C4–H5_Å": 1.36, "bonded": "C to 1 Ir (×2); H to 1 Ir (×2)"}, "after": {"eV_against_the_top_on_the_structures_mesh": -0.36, "parting_C4–H5_Å": 2.17, "bonded": "C to 1 Ir (×2); H to 2 Ir; H to 1 Ir"}}, "at_the_top": {"bonds_to_the_slab_Å": {"C4–Ir(s)": [2.3], "H5–Ir(s)": [1.8], "C7–Ir(s)": [2.43], "H8–Ir(s)": [1.89]}, "own_bonds_Å": {"C1–C4": 1.53, "C4–H5": 1.36, "C4–C7": 1.53, "C7–H8": 1.18, "C7–C10": 1.54, "C1–C13": 1.53, "C10–C13": 1.53}, "bader_charge_e": 0.2, "bader_charges_e": {"C1": 0.04, "C4": -0.11, "C7": -0.03, "C10": 0.05, "C13": 0.03}, "work_function_eV": {"clean": 5.53, "with_it": 4.26}, "d_band_centre_of_the_bonded_atoms_when_clean_eV": -1.9, "largest_move_of_a_slab_atom_Å": 0.12, "wavenumbers_cm-1": "460i 56 67 87 139 201 242 301 512 542 629 666 755 827 851 872 898 904 982 1014 1035 1092 1135 1148 1171 1193 1207 1231 1261 1281 1296 1378 1412 1431 1487 1525 2136 2565 2920 2939 2960 2994 3003 3007 3014", "structure_Å": "C1 0.00 0.00 2.49; H2 0.09 0.66 3.37; H3 0.78 0.30 1.77; C4 -1.42 0.16 1.93; H5 -1.14 0.33 0.61; H6 -1.86 1.15 2.04; C7 -2.26 -0.97 2.55; H8 -2.74 -1.74 1.79; H9 -3.17 -0.58 3.03; C10 -1.31 -1.78 3.45; H11 -1.55 -2.85 3.46; H12 -1.41 -1.40 4.48; C13 0.09 -1.46 2.92; H14 0.90 -1.67 3.63; H15 0.31 -2.10 2.01; Ir(s) -2.22 -1.02 0.12"}}, "notes": ["In RPBE the reactant lies above the free molecule at this structure, so that method's rates here mean little.", "No barrier was sought between the gas and its adsorbed state."], "run_times": ["a search for a fragment's poses with the learned potential PET-MAD (87 atoms): 843 s on 16 vCPUs (Intel Xeon).", "a search for a step's saddles with the learned potential PET-MAD (87 atoms): 582 s on 16 vCPUs (AMD EPYC).", "rev-vdW-DF2 search for a saddle and its ends in our DFT code, with the learned potential PET-MAD choosing the steps, 2 runs (87 atoms): 726 to 1,774 s each on 16 vCPUs (AMD EPYC, Intel Xeon).", "rev-vdW-DF2 relaxation of a slab in our DFT code (72 atoms): 37 s on 16 vCPUs (AMD EPYC).", "rev-vdW-DF2 single point on a slab in our DFT code, with a search for lower electronic states, 3 runs (72 to 87 atoms): 43 to 546 s each on 16 vCPUs (AMD EPYC).", "r²SCAN+rVV10 single point on a slab in our DFT code, with a search for lower electronic states, 2 runs (72 to 87 atoms): 214 to 302 s each on 16 vCPUs (AMD EPYC).", "optB88-vdW single point on a slab in our DFT code, with a search for lower electronic states, 2 runs (72 to 87 atoms): 76 to 95 s each on 16 vCPUs (AMD EPYC, Intel Xeon).", "RPBE single point on a slab in our DFT code, with a search for lower electronic states, 2 runs (72 to 87 atoms): 53 to 84 s each on 16 vCPUs (AMD EPYC).", "searches for saddles and their ends with a learned potential, and not DFT (87 atoms): 21 s on one shared H100.", "rev-vdW-DF2 force constants of an adsorbate by finite differences in our DFT code, 3 runs (87 atoms): 662 to 2,503 s each on 16 vCPUs (AMD EPYC, Intel Xeon)."]}